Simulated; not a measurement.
{"formula": "LiIn", "space_group": "Fd-3m", "property": "relaxed structure and ground state", "method": {"name": "LAK", "program": "VASP 6.6.1", "in_general": "The crystal is relaxed with density functional theory in VASP, a plane-wave PAW code, using LAK, a meta-GGA functional, with spin. DFT starts from a learned potential's guess (PET-MAD or PET-OMat) where that lies near the starting structure, and from the starting structure too where the guess goes far. A few collinear magnetic orders are tried wherever a moment survives, and the relaxation keeps the starting symmetry unless such an order lowers it. All this is at 0 K, for perfectly ordered crystals, without zero-point energy, spin–orbit coupling, a Hubbard U or long-range dispersion forces. VASP gives the energies, forces and stresses, and our own optimiser moves the atoms and the cell, with the stress corrected for the finite cutoff."}, "structure": {"origin_choice": 2, "cell": {"a": 6.977}, "sites": [["Li", "8a", 0.125, 0.125, 0.125], ["In", "8b", 0.375, 0.375, 0.375]], "relaxed_in": "LAK", "starting_structure": "a measured one from the Crystallography Open Database", "before_relaxation": {"space_group": "Fd-3m", "origin_choice": 2, "cell": {"a": 6.786}, "sites": [["Li", "8a", 0.125, 0.125, 0.125], ["In", "8b", 0.375, 0.375, 0.375]]}}, "values": {"volume_Å3_per_atom": 21.23, "density_g_per_cm3": 4.76, "formation_energy_eV_per_atom": -0.317, "band_gap_eV": 0.0, "magnetic_order": "none"}, "measured": ["Measured at an unlisted temperature: a = 6.786 Å (Zeitschrift für Physikalische Chemie, Abteilung B: Chemie der Elementarprozesse, Aufbau der Materie 20, 245, 1933; COD 1539527). Cells that old were often given in kX units, and so may be 0.2% too short. The relaxed volume is 8.7% larger."], "notes_on_the_results": {"notes": ["Relaxed LiIn: space group Fd-3m, 4 atoms in the primitive cell, 21.23 Å³ per atom, 4.76 g/cm³", "Neighbours: Li has 4 Li at 3.02 Å and 10 In (4 at 3.02 and 6 at 3.49 Å). In has 10 Li (4 at 3.02 and 6 at 3.49 Å) and 4 In at 3.02 Å.", "Formation energy: −0.317 eV per atom, from bcc Li (space group Im-3m) and tetragonal In (space group I4/mmm).", "Magnetism: no moments survive from a start with parallel spins.", "Band gap (LAK): none, as the valence and conduction bands overlap, by at least 0.67 eV. The density of states at the Fermi level, averaged over about 0.1 eV, is 0.17 per eV per atom."]}, "run_times": {"this_calculation": ["VASP, LAK single point (4 atoms, 4×4×4 k-mesh, spin-polarised, light settings): 74 s on 4 vCPUs (Intel Xeon).", "The learned potential PET-OMat, finite-difference Hessian to precondition DFT's relaxation, 2 runs (4 atoms): 9 to 10 s each on 4 vCPUs (AMD EPYC).", "VASP, LAK relaxation, 2 runs (4 atoms): 3.9 min (6×6×6 k-mesh, 4 steps) and 5.3 min (11×11×11 k-mesh, 3 steps) on 4 vCPUs (Intel Xeon).", "VASP, LAK single point with band energies (4 atoms, 8×8×8 k-mesh, bands at 263 k-points): 8.2 min on 4 vCPUs (Intel Xeon).", "Together these used 76 vCPU-minutes."]}}